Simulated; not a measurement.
{"material": "Sc(0001) on LaScO₃(001) (orthorhombic perovskite structure)", "family": "metal films on oxides and halides", "design": {"metal": "Sc(0001)", "substrate": "LaScO3(001)"}, "interface": "Sc(0001) on LaScO₃(001) (orthorhombic perovskite structure)", "metal_structure": "hcp", "model": "A clean film on a clean face, at 0 K. It is strained to a common cell with at least six of its atoms to a layer, and never to a smaller one or a multiple of that, even where the two lattices match, so it usually meets the face at many different sites. The work of adhesion is the work to part them, or twice the metal's surface energy if that is less. The contact angle follows from it by the Young–Dupré equation.", "method": "r²SCAN+rVV10 with PAW at 450 eV, in the DFT code. The learned potential PET-MAD searched for the face's reconstruction and the film's placing, and DFT relaxed the lowest that it found, with the ceramic's lower half held and the film's outer layers rigid. There is no dipole correction. Each material's crystal and surface energy, and an insulator's band edges, were calculated once beforehand, and aren't among this design's timed runs.", "check_against_measurements": {"summary": "The work of adhesion was compared with published wetting, mostly read at second hand (Harding 1970, Ogino 1973, Li 1992, Gladkikh 2015, and others). Nearly all is of liquid drops, whose works were divided by 0.78, the median ratio of the liquids' measured tensions to the calculated surface energies. On 46 pairs, changes were 0.73 J/m² off, against 0.84 for predicting none, but changes of substrate alone were no better than predicting none, and Fe, Co and Ni on silica came out about 1 J/m² too low. So the least change is supported only for a change of metal. A single contact angle, fitted to all pairs, does better, at 0.60. Pairs that reacted in the laboratory were left out, though some are allowed here, such as Ti on MgO. The angle was not scored, and the height and the barrier are unchecked. Three pairs that were found later, on Y₂O₃ and BaTiO₃, were missed by 0.4 to 0.6 J/m², and leave those figures nearly as they are. Only 16 of the listed crystals were compared, so the rest are unchecked, as are films of Sb, Bi and compounds.", "properties": {"work of adhesion": {"bar": "missed, with an error in a change of 0.73 J/m² where at most 0.45 was allowed, and 73% of signs right where 80% were needed", "least_change_taken_as_resolved": "0.8 J/m²"}}, "failed": {"a work of adhesion's change between two substrates": "an error in a change of 0.68 J/m², against a bar of 0.45 and 0.60 for predicting no change"}}, "work_of_adhesion_J_per_m2": 2.13, "work_to_part_J_per_m2": 2.13, "work_to_part_before_sides_relax_J_per_m2": 3.76, "work_to_part_by_PET_MAD_J_per_m2": 1.94, "given_back_as_sides_relax_J_per_m2": {"film": 0.21, "ceramic": 1.41}, "contact_angle_degrees": 65, "metal_surface_energy_J_per_m2": 1.5, "ceramic_surface_energy_mean_of_both_faces_J_per_m2": 1.52, "first_layer_above_highest_ceramic_atom_angstrom": 1.33, "first_layer_to_nearest_ceramic_atom": {"Sc–O": {"least_angstrom": 2.06, "mean_angstrom": 2.36, "film_atoms": 10, "film_atoms_near_the_least": 9, "near_means_within_angstrom": 0.35}, "Sc–La": {"least_angstrom": 3.21, "mean_angstrom": 3.53, "film_atoms": 10, "film_atoms_near_the_least": 5, "near_means_within_angstrom": 0.35}, "Sc–Sc": {"least_angstrom": 2.95, "mean_angstrom": 3.57, "film_atoms": 10, "film_atoms_near_the_least": 5, "near_means_within_angstrom": 0.35}}, "in_the_top_angstrom_of_a_cell_of_the_bare_face": "3 O, 2 La and 2 Sc", "area_angstrom2": 93.2, "film_principal_strains": [0.0048, -0.0272], "angle_as_laid_between_film_shortest_in_plane_bond_and_face_shortest_repeat_degrees": 29.2, "k_mesh": [5, 2, 1], "electron_barrier_with_HSE06_edges_eV": 1.12, "ceramic_HSE06_gap_on_its_mesh_eV": 5.86, "barrier_range_over_the_middle_atoms_eV": 0.49, "barrier_definition": "The bulk's HSE06 conduction edge, lined up on the electrostatic potential at the slab's middle atoms, less the slab's r²SCAN+rVV10 Fermi level. The range is the span of those atoms' line-ups. That span is between single sites of a thin, relaxed slab, and isn't the mean's error. In 173 test designs the innermost atoms alone moved the mean by at most about 0.25 eV.", "bulk_HSE06_and_r2SCAN_edges_seconds_on_16_CPUs": 309, "crystals": ["LaScO₃ is indexed in Pnma, with a = 5.776 Å, b = 8.071 Å, c = 5.665 Å, as DFT relaxed it. It started from the Crystallography Open Database's entry 1532823, which PET-MAD relaxed first."], "structure_relaxed_by_PET_MAD": {"cell_angstrom": [[5.776, 0.0, 0.0], [0.0, 16.143, 0.0], [0.0, 0.0, 31.054]], "elements": ["O", "O", "O", "O", "O", "O", "La", "La", "Sc", "Sc", "Sc", "Sc", "La", "La", "O", "O", "O", "O", "O", "O", "O", "O", "O", "O", "O", "O", "La", "La", "Sc", "Sc", "Sc", "Sc", "La", "La", "O", "O", "O", "O", "O", "O", "O", "O", "O", "O", "O", "O", "La", "La", "Sc", "Sc", "Sc", "Sc", "La", "La", "O", "O", "O", "O", "O", "O", "O", "O", "O", "O", "O", "O", "La", "La", "Sc", "Sc", "Sc", "Sc", "La", "La", "O", "O", "O", "O", "O", "O", "Sc", "Sc", "Sc", "Sc", "Sc", "Sc", "Sc", "Sc", "Sc", "Sc", "Sc", "Sc", "Sc", "Sc", "Sc", "Sc", "Sc", "Sc", "Sc", "Sc", "Sc", "Sc", "Sc", "Sc", "Sc", "Sc", "Sc", "Sc", "Sc", "Sc", "Sc", "Sc", "Sc", "Sc", "Sc", "Sc", "Sc", "Sc", "Sc", "Sc"], "positions_angstrom": [[3.713, 4.114, 5.5], [3.713, 12.186, 5.5], [3.713, 8.003, 5.502], [3.713, 16.075, 5.502], [0.271, 2.022, 5.806], [0.271, 10.094, 5.806], [2.697, 6.058, 6.321], [2.697, 14.129, 6.321], [5.529, 0.083, 6.372], [5.529, 8.155, 6.372], [5.529, 3.96, 6.371], [5.529, 12.032, 6.371], [2.684, 2.023, 6.149], [2.684, 10.094, 6.149], [0.149, 6.058, 6.53], [0.149, 14.13, 6.53], [1.631, 3.757, 7.514], [1.631, 11.828, 7.514], [1.63, 0.295, 7.516], [1.63, 8.366, 7.516], [4.666, 3.684, 8.126], [4.666, 11.755, 8.126], [4.666, 0.357, 8.128], [4.666, 8.428, 8.128], [3.124, 6.056, 8.607], [3.124, 14.128, 8.607], [0.253, 2.021, 9.157], [0.253, 10.093, 9.157], [2.876, 16.142, 9.166], [2.876, 8.07, 9.166], [2.877, 4.042, 9.165], [2.877, 12.114, 9.165], [5.584, 6.056, 9.18], [5.584, 14.127, 9.18], [2.703, 2.02, 9.693], [2.703, 10.092, 9.693], [1.18, 4.453, 10.339], [1.18, 12.525, 10.339], [1.18, 7.654, 10.339], [1.18, 15.725, 10.339], [4.034, 4.425, 10.901], [4.025, 12.46, 10.948], [4.026, 7.716, 10.945], [4.036, 15.752, 10.9], [5.558, 2.02, 11.536], [5.586, 10.091, 11.556], [2.655, 6.045, 11.927], [2.655, 14.136, 11.926], [5.768, 16.134, 11.969], [5.756, 8.079, 12.03], [5.767, 4.047, 11.969], [5.757, 12.101, 12.033], [3.099, 2.024, 12.004], [3.092, 10.096, 12.055], [0.197, 6.068, 12.498], [0.196, 14.114, 12.498], [1.694, 3.649, 13.172], [1.633, 11.657, 13.382], [1.699, 0.389, 13.17], [1.639, 8.525, 13.377], [4.634, 3.708, 13.731], [4.535, 11.684, 13.782], [4.645, 0.319, 13.74], [4.544, 8.477, 13.79], [3.039, 6.039, 14.338], [3.038, 14.142, 14.335], [6.053, 2.021, 14.694], [6.009, 10.088, 14.832], [2.95, 0.035, 14.832], [2.941, 7.985, 14.935], [2.947, 4.004, 14.833], [2.945, 12.197, 14.937], [5.735, 5.937, 14.804], [5.743, 14.254, 14.805], [2.645, 2.021, 15.294], [2.403, 10.095, 15.952], [1.168, 4.254, 16.125], [1.317, 12.92, 16.385], [1.304, 7.276, 16.377], [1.173, 15.934, 16.13], [2.23, 8.622, 17.747], [5.326, 7.149, 17.796], [2.219, 11.554, 17.747], [5.005, 10.097, 18.223], [2.386, 14.689, 17.497], [5.326, 13.032, 17.793], [2.705, 18.155, 17.395], [5.472, 16.373, 17.664], [2.385, 21.636, 17.494], [5.47, 19.952, 17.658], [3.321, 10.086, 20.494], [6.272, 8.473, 20.432], [3.398, 13.28, 20.296], [6.275, 11.704, 20.432], [3.421, 16.514, 20.175], [6.326, 14.894, 20.24], [3.421, 19.804, 20.174], [6.335, 18.159, 20.158], [3.394, 6.893, 20.296], [6.324, 21.425, 20.239], [2.419, 8.482, 22.962], [5.307, 6.868, 22.962], [2.419, 11.71, 22.962], [5.307, 10.096, 22.962], [2.419, 14.939, 22.962], [5.307, 13.325, 22.962], [2.419, 18.168, 22.962], [5.307, 16.553, 22.962], [2.419, 21.396, 22.962], [5.307, 19.782, 22.962], [3.382, 10.096, 25.554], [6.27, 8.482, 25.554], [3.382, 13.325, 25.554], [6.27, 11.71, 25.554], [3.382, 16.553, 25.554], [6.27, 14.939, 25.554], [3.382, 19.782, 25.554], [6.27, 18.168, 25.554], [3.382, 6.868, 25.554], [6.27, 21.396, 25.554]]}, "structure_relaxed_by_DFT": {"cell_angstrom": [[5.776, 0.0, 0.0], [0.0, 16.143, 0.0], [0.0, 0.0, 31.054]], "elements": ["O", "O", "O", "O", "O", "O", "La", "La", "Sc", "Sc", "Sc", "Sc", "La", "La", "O", "O", "O", "O", "O", "O", "O", "O", "O", "O", "O", "O", "La", "La", "Sc", "Sc", "Sc", "Sc", "La", "La", "O", "O", "O", "O", "O", "O", "O", "O", "O", "O", "O", "O", "La", "La", "Sc", "Sc", "Sc", "Sc", "La", "La", "O", "O", "O", "O", "O", "O", "O", "O", "O", "O", "O", "O", "La", "La", "Sc", "Sc", "Sc", "Sc", "La", "La", "O", "O", "O", "O", "O", "O", "Sc", "Sc", "Sc", "Sc", "Sc", "Sc", "Sc", "Sc", "Sc", "Sc", "Sc", "Sc", "Sc", "Sc", "Sc", "Sc", "Sc", "Sc", "Sc", "Sc", "Sc", "Sc", "Sc", "Sc", "Sc", "Sc", "Sc", "Sc", "Sc", "Sc", "Sc", "Sc", "Sc", "Sc", "Sc", "Sc", "Sc", "Sc", "Sc", "Sc"], "positions_angstrom": [[3.713, 4.114, 5.5], [3.713, 12.186, 5.5], [3.713, 8.003, 5.502], [3.713, 16.075, 5.502], [0.271, 2.022, 5.806], [0.271, 10.094, 5.806], [2.697, 6.058, 6.321], [2.697, 14.129, 6.321], [5.529, 0.083, 6.372], [5.529, 8.155, 6.372], [5.529, 3.96, 6.371], [5.529, 12.032, 6.371], [2.684, 2.023, 6.149], [2.684, 10.094, 6.149], [0.149, 6.058, 6.53], [0.149, 14.13, 6.53], [1.631, 3.757, 7.514], [1.631, 11.828, 7.514], [1.63, 0.295, 7.516], [1.63, 8.366, 7.516], [4.666, 3.684, 8.126], [4.666, 11.755, 8.126], [4.666, 0.357, 8.128], [4.666, 8.428, 8.128], [3.124, 6.056, 8.607], [3.124, 14.128, 8.607], [0.253, 2.021, 9.157], [0.253, 10.093, 9.157], [2.876, 16.142, 9.166], [2.876, 8.07, 9.166], [2.877, 4.042, 9.165], [2.877, 12.114, 9.165], [5.584, 6.056, 9.18], [5.584, 14.127, 9.18], [2.703, 2.02, 9.693], [2.703, 10.092, 9.693], [1.18, 4.453, 10.339], [1.18, 12.525, 10.339], [1.18, 7.654, 10.339], [1.18, 15.725, 10.339], [4.05, 4.466, 10.852], [4.035, 12.502, 10.89], [4.034, 7.681, 10.891], [4.049, 15.717, 10.853], [5.579, 2.019, 11.471], [5.598, 10.09, 11.481], [2.644, 6.053, 11.961], [2.644, 14.129, 11.96], [5.757, 16.13, 11.99], [5.742, 8.085, 12.039], [5.757, 4.052, 11.99], [5.742, 12.096, 12.039], [3.118, 2.021, 12.04], [3.081, 10.09, 12.084], [0.164, 6.068, 12.522], [0.165, 14.114, 12.521], [1.711, 3.673, 13.119], [1.634, 11.685, 13.306], [1.712, 0.368, 13.118], [1.635, 8.495, 13.305], [4.577, 3.644, 13.655], [4.506, 11.653, 13.701], [4.579, 0.392, 13.658], [4.506, 8.531, 13.701], [3.084, 6.053, 14.342], [3.078, 14.128, 14.338], [5.972, 2.019, 14.769], [5.888, 10.091, 14.926], [2.88, 0.028, 14.776], [2.87, 8.052, 14.901], [2.88, 4.009, 14.777], [2.87, 12.128, 14.901], [5.608, 6.005, 14.865], [5.609, 14.177, 14.864], [2.612, 2.019, 15.283], [2.431, 10.095, 15.74], [1.176, 4.318, 16.057], [1.397, 12.882, 16.358], [1.398, 7.306, 16.355], [1.176, 15.865, 16.058], [2.349, 8.654, 17.741], [5.404, 7.148, 17.855], [2.349, 11.532, 17.742], [5.203, 10.093, 18.318], [2.395, 14.612, 17.374], [5.404, 13.039, 17.856], [2.756, 18.163, 17.343], [5.535, 16.368, 17.645], [2.396, 21.715, 17.374], [5.534, 19.961, 17.644], [3.422, 10.093, 20.49], [6.415, 8.466, 20.478], [3.499, 13.299, 20.304], [6.414, 11.72, 20.479], [3.521, 16.532, 20.226], [6.422, 14.899, 20.26], [3.521, 19.797, 20.225], [6.422, 18.164, 20.165], [3.5, 6.887, 20.303], [6.422, 21.43, 20.259], [2.469, 8.478, 22.958], [5.357, 6.864, 22.958], [2.469, 11.707, 22.958], [5.357, 10.093, 22.958], [2.469, 14.935, 22.958], [5.357, 13.321, 22.958], [2.469, 18.164, 22.958], [5.357, 16.55, 22.958], [2.469, 21.392, 22.958], [5.357, 19.778, 22.958], [3.432, 10.093, 25.55], [6.32, 8.478, 25.55], [3.432, 13.321, 25.55], [6.32, 11.707, 25.55], [3.432, 16.55, 25.55], [6.32, 14.935, 25.55], [3.432, 19.778, 25.55], [6.32, 18.164, 25.55], [3.432, 6.864, 25.55], [6.32, 21.392, 25.55]]}, "notes_on_the_results": {"warnings": ["The ceramic's top, from which the height is taken, is at its highest O, and 0.67 Å above the bare face's. Of the atoms in its outer 1 Å, 5 of 6 O have risen by 0.36 to 0.67 Å and 1 of 4 La has sunk by 0.25 Å. The rest have kept their heights within 0.1 Å."]}, "run_times": ["search of a film's placings with PET-MAD (120 atoms): 69 s on 16 vCPUs (AMD EPYC).", "r²SCAN+rVV10 relaxation of a slab, 6 runs (40 to 120 atoms): 41 to 1,348 s each on 16 vCPUs (AMD EPYC).", "r²SCAN+rVV10 levels of a slab (120 atoms): 130 s on 16 vCPUs (AMD EPYC)."]}